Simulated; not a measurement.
{"formula": "EuMnBi2", "space_group": "I4/mmm", "property": "magnetic ordering temperature, exchange couplings and magnons", "method": {"name": "r²SCAN+U (U = 5.4 eV on Eu) linear response, with a classical Monte Carlo", "program": "The DFT code and UppASD 6.0.2"}, "notes": ["These values belong to the calculated collinear order, which may well not be the real one, and another order would have others.", "The spins are turned slightly, with all the electrons free to relax, and the energy is mapped on E = −Σ J e·e over pairs of unit vectors, so a positive J favours parallel spins.", "The model leaves out anisotropy, which can hold a collinear order against a small gain.", "The Curie–Weiss temperature is much rougher than an ordering temperature, and can have the wrong sign where couplings compete.", "A coupling's neighbours are the number of such pairs that an atom of its first site has, on average.", "The values leave out spin–orbit coupling.", "The remaining notes are on the crystal's structure and ground state.", "r²SCAN can make the volume of a compound of divalent Eu 5% too small.", "r²SCAN+rVV10 can give a metal moments that are too large, or that the real one lacks, and can choose the wrong order."], "caution": "Some of these results are doubtful; see the notes after them.", "values": {"neel_temperature_K": 205, "mean_field_temperature_K": 643, "curie_weiss_temperature_K": -392, "model_keeps_the_order": false, "magnon_bandwidth_meV": null, "mean_spins_with_what_they_induce_μB": {"Eu": 7.05, "Mn": 4.6}, "chief_couplings": [{"pair": "Mn–Mn", "distance_Å": 3.2, "neighbours": 4, "spins": "opposed", "J_meV": -64.1}, {"pair": "Mn–Mn", "distance_Å": 4.52, "neighbours": 4, "spins": "parallel", "J_meV": -23.6}, {"pair": "Eu–Mn", "distance_Å": 3.74, "neighbours": 4, "spins": "half opposed", "J_meV": -1.4}, {"pair": "Eu–Mn", "distance_Å": 5.87, "neighbours": 8, "spins": "half opposed", "J_meV": 1.5}, {"pair": "Eu–Eu", "distance_Å": 6.81, "neighbours": 4, "spins": "opposed", "J_meV": -2.0}]}, "structure": {"cell": {"a": 4.522, "c": 22.105}, "sites": [["Eu", "4e", 0, 0, 0.1152], ["Mn", "4d", 0, 0.5, 0.25], ["Bi", "4c", 0, 0.5, 0], ["Bi", "4e", 0, 0, 0.3285]], "relaxed_in": "r²SCAN+rVV10", "starting_structure": "a calculated one from the Materials Project"}, "measured": ["The measured magnetic order is antiferromagnetic, k = (0,0,1) for Eu and (0,0,0) for Mn, at 3 K, by neutron diffraction, on a single crystal (Zhu et al., arXiv:2003.08346, 2020).", "The measured magnetic order of its Eu atoms is antiferromagnetic, with Eu's ferromagnetic planes stacked up-up-down-down along c, at 2 K, by neutron diffraction, on a single crystal (Masuda et al., arXiv:2003.03719, 2020).", "The measured Néel temperature of its Mn atoms is about 315 K, by magnetic susceptibility, on a single crystal (May et al., arXiv:1407.6203, 2014).", "A real order can be non-collinear, or repeat over a longer distance than any of the few arrangements that are calculated."], "ground_state": {"method": "r²SCAN+rVV10", "program": "dft", "energy_above_hull_meV_per_atom": 5, "magnetic_order": "antiferromagnetic", "kind_of_order_is_decided_in_this_method": false}, "notes_on_the_results": {"notes": ["Europium's couplings are weak, so they can be sensitive to the PAW data, to the U, and to the orbitals on which that acts, which here are orthogonalised pseudo-atomic ones.", "In this calculation it is an insulator, with a gap of 0.10 eV. That is judged on a k-mesh, between whose points so narrow a gap may close.", "All of one atom's couplings add up to: Eu +11.8, Mn +167 meV. In such a sum each counts as positive where it favours this order. The model fades them out between 7 and 14 Å, and each sum is of the faded ones, though the chief couplings are given whole. In the model, parallel spins lie 128 meV per spin above this order, with the structure held.", "Cooled in UppASD, the model ends in a spiral or canted state, 0.13 meV per spin below this order. That gain is 0.3% of the cooled state's energy. In that state the Eu–Mn pairs at 5.87 Å that are opposed in this order have a mean cosine of +0.02, and the Eu–Mn pairs at 5.87 Å that are parallel in this order have a mean cosine of 0.00.", "In a classical Monte Carlo (UppASD) the cooled state orders at 205 K, against 643 K in mean field. That state isn't the collinear order that was calculated, but is nearly level with it and has no net moment either, so its temperatures are taken for the crystal's. Couplings that oppose this order cancel 40% of those that favour it. The Monte Carlo's figure is sensitive to errors in that share.", "The response is on a k-mesh of 144 points, with a smearing of 0.05 eV. The DFT code warned that this smearing is too wide for a gap on that mesh, so the couplings may be far from those at 0 K. The DFT code warned that this mesh is coarse for partly filled bands, so the couplings may be far off.", "The remaining notes are on the crystal's structure and ground state.", "The crystal lies 5 meV per atom above another structure of this formula, one built by analogy in space group P4/nmm.", "The magnetic order is undecided, since the lowest states are too close to rank with confidence.", "In its magnetic order, a distortion strains the crystal by up to 0.6% and shifts atoms by up to 0.02 Å, which is averaged out in the structure that is given.", "r²SCAN puts europium's filled 4f states too high, which often closes a gap. In that functional the crystal's electrons nearly fill whole bands, so the real one may well be a semiconductor."]}, "run_times": {"this_property": ["r²SCAN+U single point (8 atoms, 72 k-points, spin-polarised, light settings): 10 s on 4 vCPUs (AMD EPYC).", "r²SCAN+U single point with exchange couplings (8 atoms, 144 k-points, spin-polarised): 5.6 min on 16 vCPUs (Intel Xeon).", "UppASD, classical Heisenberg Monte Carlo temperature scan with the model's ground state and spin waves (4 spins and 403 couplings per cell, supercells of some thousands of spins): 5.2 min on 2 vCPUs (AMD EPYC).", "Together these used 1.7 vCPU-hours."]}}